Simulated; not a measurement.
{"formula": "Cs2B6H6", "space_group": "Fm-3m", "property": "elastic stiffness", "method": {"name": "r²SCAN, from the stresses under strains of about 1% with the atoms relaxed, at 0 K", "program": "dft", "known_error": "In our tests of r²SCAN on semiconductors and insulators without moments, the bulk modulus was typically 6% from the measured one (167 crystals), and the shear modulus 4%, mostly too high (57)."}, "notes": ["The constants are the independent ones, in Voigt's notation.", "The first three moduli are a polycrystal's, as Hill's means of Reuss's and Voigt's bounds, and they give the sound speeds and the Debye temperature. The hydrostatic bulk modulus is a single crystal's, in the limit of zero pressure. The minimum conductivity is Cahill's estimate of what vibrations alone would carry in the same solid fully disordered, at high temperature, and isn't the crystal's.", "An elastically stable crystal can still have unstable vibrations.", "The remaining notes are on the crystal's structure and ground state.", "The gap in r²SCAN is typically 20 to 30% too narrow, by our tests."], "structure": {"cell": {"a": 9.575}, "sites": [["Cs", "8c", 0.25, 0.25, 0.25], ["B", "24e", 0.1273, 0, 0], ["H", "24e", 0.2531, 0, 0]], "relaxed_in": "r²SCAN", "starting_structure": "a measured one from the Crystallography Open Database"}, "values": {"bulk_modulus_GPa": 13.8, "shear_modulus_GPa": 5.1, "young_modulus_GPa": 13.7, "poisson_ratio": 0.33, "elastically_stable": true, "elastic_constants_GPa": {"C11": 19.7, "C12": 10.9, "C44": 5.6}, "density_g_per_cm3": 2.55, "hydrostatic_bulk_modulus_GPa": 13.8, "bulk_modulus_bounds_GPa": [13.8, 13.8], "shear_modulus_bounds_GPa": [5.1, 5.1], "universal_anisotropy_index": 0.0, "bulk_over_shear_modulus": 2.7, "young_moduli_along_x_y_z_GPa": [11.9, 11.9, 11.9], "linear_compressibilities_along_x_y_z_per_TPa": [24.1, 24.1, 24.1], "longitudinal_sound_speed_km_per_s": 2.85, "transverse_sound_speed_km_per_s": 1.42, "mean_sound_speed_km_per_s": 1.59, "debye_temperature_K": 189, "minimum_lattice_thermal_conductivity_W_per_m_K": 0.5}, "ground_state": {"method": "r²SCAN", "program": "dft", "energy_above_hull_meV_per_atom": 28, "magnetic_order": "none"}, "run_times": {"this_property": ["r²SCAN relaxation in a fixed cell for the elastic constants, 2 runs (14 atoms, 5×5×5 k-mesh, 5 steps): 10 to 13 s each on 16 vCPUs (AMD EPYC).", "r²SCAN relaxation in a fixed cell for the elastic constants (14 atoms, 5×5×5 k-mesh, 2 steps): 10 s on 4 vCPUs (AMD EPYC).", "Together these used 6.8 vCPU-minutes."]}}